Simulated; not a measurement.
{"formula": "Ti2Ni2RhIrGa2", "space_group": "P-4m2", "property": "Bader charges", "method": {"name": "r²SCAN, with Bader's analysis of the density", "program": "our DFT code", "known_error": "In our tests on over 100 crystals, our DFT code's and VASP's mean charges of an element differed by 0.01 e in the median, and by about 0.3 e at most, in perchlorates, where our DFT code's match a calculation with all the electrons."}, "notes": ["A Bader charge is not an oxidation state: in a salt it's usually smaller, and in an alloy it also counts how the atoms share the space.", "Our own script averages the atoms' charges, and gives any maximum of the density on a bond between two like atoms of a non-metal or metalloid to those atoms.", "The values leave out spin–orbit coupling.", "The remaining notes are on the crystal's structure and ground state.", "r²SCAN can choose the wrong magnetic order, or give one to a crystal that really has none."], "caution": "The crystal's structure or ground state is in some doubt; see the notes after the results.", "structure": {"cell": {"a": 4.243, "c": 5.994}, "sites": [["Ti", "2g", 0, 0.5, 0.2499], ["Ni", "1a", 0, 0, 0], ["Ni", "1c", 0.5, 0.5, 0.5], ["Rh", "1b", 0.5, 0.5, 0], ["Ir", "1d", 0, 0, 0.5], ["Ga", "2g", 0, 0.5, 0.7535]], "relaxed_in": "r²SCAN", "starting_structure": "a calculated one from the Open Quantum Materials Database"}, "values": {"mean_charges_e": {"Ti": 1.48, "Ni": -0.34, "Rh": -1.26, "Ir": -1.64, "Ga": 0.31}, "mean_basin_volumes_Å3": {"Ti": 9.1, "Ni": 12.9, "Rh": 18.5, "Ir": 20.9, "Ga": 12.2}}, "ground_state": {"method": "r²SCAN", "program": "our DFT code", "energy_above_hull_meV_per_atom": 39, "magnetic_order": "antiferromagnetic"}, "notes_on_the_results": {"notes": ["The remaining notes are on the crystal's structure and ground state.", "Only some starts reach its moments, and DFT often gives such a metal moments that the real one lacks, so this one's may not be real.", "Calculated moments can open a gap as narrow as this crystal's in one that is really a metal, as r²SCAN's do in TaSe₂, though a real gap may also be wider."]}, "run_times": {"this_property": ["Our DFT code, r²SCAN single point with Bader charges (16 atoms, 384 k-points, spin-polarised): 1.9 min on 16 vCPUs (AMD EPYC)."]}}